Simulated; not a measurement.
{"formula": "Rb2UTa3O12", "space_group": "R-3m", "property": "band gap", "method": {"name": "HSE06, without phonons or spin–orbit coupling", "program": "dft", "known_error": "We have no test on such magnets, and in our tests on 44 magnetic insulators of 3d metals HSE06 missed the measured gap by 0.7 eV on average."}, "notes": ["The least direct gap is taken within one spin.", "Spin–orbit coupling, which is left out, may narrow this gap, as it does those of UO₃'s forms by 0.4 to 1.0 eV (Wei et al., 2025).", "Without it, HSE06's gaps for four of those are 0.3 to 1.3 eV wider than the measured ones.", "HSE06's band edges were sought on its k-mesh, at points where the ground state's bands lie at or near their edges, and where its own levels pointed to a narrower gap. So a place that symmetry doesn't fix is usually taken from those bands, and is only rough.", "HSE06 with spin–orbit coupling isn't set up here for magnets.", "Coordinates of k are in the reciprocal axes of the conventional cell.", "The remaining notes are on the crystal's structure and ground state.", "Without a U, r²SCAN can turn an insulating oxide or halide with moments into a metal.", "r²SCAN can give a metal moments that are too large, or that the real one lacks, and can choose the wrong order."], "structure": {"cell": {"a": 7.42, "c": 18.942}, "sites": [["Rb", "6c", 0, 0, 0.3936], ["U", "3a", 0, 0, 0], ["Ta", "9d", 0.5, 0, 0.5], ["O", "18h", 0.1255, 0.8745, 0.184], ["O", "18h", 0.1294, 0.8706, 0.936]], "relaxed_in": "r²SCAN", "starting_structure": "a calculated one from the Alexandria database"}, "values": {"band_gap_eV": 0.15, "gap_type": "indirect", "valence_top_at": "near k = (0.31, 0.39, 0.3)", "conduction_bottom_at": "Γ", "least_direct_gap_eV": 0.38, "least_direct_gap_at": "near k = (0.44, 0, 0.26)", "band_gap_with_spin_orbit_eV": null, "sizes_of_the_largest_moments_within_atomic_spheres_μB": {"O": 0.13}}, "ground_state": {"method": "r²SCAN", "program": "dft", "energy_above_hull_meV_per_atom": 65, "band_gap_eV": 0.0, "band_gap_with_spin_orbit_eV": 0.0, "magnetic_order": "ferromagnetic", "kind_of_order_is_decided_in_this_method": false}, "notes_on_the_results": {"notes": ["Both edges belong to the minority spin.", "The remaining notes are on the crystal's structure and ground state.", "The ground state's Fermi level lies about 0.3 eV below a gap of about 1.9 eV, with 1 hole between them for every 18 atoms."]}, "run_times": {"this_property": ["HSE06 single point with band energies, 3 runs (18 atoms, 4×4×4 k-mesh, spin-polarised): from 6.2 min (bands at 5 k-points) to 13 min (bands at 11 k-points) on 16 vCPUs (Intel Xeon), summing to 28 min.", "PBEsol+U single point (18 atoms, 2×2×2 k-mesh, spin-polarised): 13 s on 4 vCPUs (Intel Xeon).", "HSE06 single point (18 atoms, 4×4×4 k-mesh, spin-polarised): 3.9 min on 16 vCPUs (Intel Xeon).", "Together these used 8.6 vCPU-hours."]}}